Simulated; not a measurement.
{"formula": "Fe2CoPdN", "space_group": "P4/mmm", "property": "band gap", "method": {"name": "HSE06, without phonons or spin–orbit coupling", "program": "dft", "known_error": "In our tests HSE06 left no gap in two magnets that are measured to have one of about 1 eV or more."}, "notes": ["The calculation keeps the crystal's symmetry, so it could miss a gap that needs orbitals or charges to order, or atoms to pair.", "Spin–orbit coupling, which is left out, can open a gap in a partly filled 4d or 5d shell.", "The remaining notes are on the crystal's structure and ground state.", "r²SCAN can give a metal moments that are too large, or that the real one lacks, and can choose the wrong order."], "values": {"band_gap_eV": 0.0}, "structure": {"cell": {"a": 3.866, "c": 3.761}, "sites": [["Fe", "2e", 0, 0.5, 0.5], ["Co", "1a", 0, 0, 0], ["Pd", "1c", 0.5, 0.5, 0], ["N", "1b", 0, 0, 0.5]], "relaxed_in": "r²SCAN", "starting_structure": "a calculated one from the Open Quantum Materials Database"}, "ground_state": {"method": "r²SCAN", "program": "dft", "energy_above_hull_meV_per_atom": 31, "band_gap_eV": 0.0, "magnetic_order": "ferromagnetic"}, "notes_on_the_results": {"notes": ["Neither spin has a gap at the Fermi level in HSE06."]}, "run_times": {"this_property": ["HSE06 single point with band energies, 2 runs (5 atoms, 250 k-points, bands at 11 k-points, spin-polarised): 19 to 29 s each on 16 vCPUs (AMD EPYC).", "PBEsol+U single point, 2 runs (5 atoms, 54 k-points, spin-polarised): 6 s each on 4 vCPUs (AMD EPYC).", "PBEsol+U search for the lowest filling of the orbitals (5 atoms, 54 k-points, spin-polarised, light settings): 22 s on 4 vCPUs (AMD EPYC).", "Together these used 15 vCPU-minutes."]}}